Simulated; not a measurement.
{"formula": "BaMn4O8", "space_group": "I4/m", "property": "Bader charges", "method": {"name": "r²SCAN+U (U = 1.7 eV on Mn), with Bader's analysis of the density", "program": "our DFT code", "known_error": "In our tests on over 100 crystals, our DFT code's and VASP's mean charges of an element differed by 0.01 e in the median, and by about 0.3 e at most, in perchlorates, where our DFT code's match a calculation with all the electrons."}, "notes": ["Sites are numbered by element in the order of the structure's list, and are given only where an element's atoms differ by 0.05 e or more.", "A Bader charge is not an oxidation state: in a salt it's usually smaller, and in an alloy it also counts how the atoms share the space.", "Our own script averages the atoms' charges, and gives any maximum of the density on a bond between two like atoms of a non-metal or metalloid to those atoms.", "Electrons between the atoms, as in an electride, count as an atom's unless the density has a maximum there.", "The remaining notes are on the crystal's structure and ground state.", "r²SCAN+U can choose the wrong magnetic order, or give one to a crystal that really has none."], "caution": "The crystal's structure or ground state is in some doubt; see the notes after the results.", "structure": {"cell": {"a": 9.622, "c": 3.11}, "sites": [["Ba", "2a", 0, 0, 0], ["Mn", "8h", 0.1516, 0.3361, 0], ["O", "8h", 0.0418, 0.6675, 0], ["O", "8h", 0.3055, 0.6507, 0]], "relaxed_in": "r²SCAN+U (U = 1.7 eV on Mn)", "starting_structure": "a calculated one from the Materials Project"}, "values": {"mean_charges_e": {"Ba": 1.6, "Mn": 1.92, "O": -1.16}, "charges_of_unlike_sites_e": {"O1": -1.12, "O2": -1.2}, "mean_basin_volumes_Å3": {"Ba": 21.1, "Mn": 7.3, "O": 11.7}}, "ground_state": {"method": "r²SCAN+U", "program": "our DFT code", "energy_above_hull_meV_per_atom": 56, "magnetic_order": "ferromagnetic"}, "notes_on_the_results": {"notes": ["The remaining notes are on the crystal's structure and ground state.", "The crystal's relaxation began in space group C2/m with 13 atoms in the primitive cell, and ended within 0.03 Å of the higher symmetry of space group I4/m.", "Another structure of this formula, one from the Materials Project in space group P-1, lies 23 meV per atom below the crystal.", "The crystal comes out as a metal with its U, which suits insulators: a U favours moments, and an order of charges or orbitals that would open a gap can be missed."]}, "run_times": {"this_property": ["Our DFT code, r²SCAN+U single point with Bader charges (13 atoms, 648 k-points, spin-polarised): 49 s on 16 vCPUs (AMD EPYC)."]}}